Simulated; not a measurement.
{"formula": "Cu3GaAl2Se6", "space_group": "C2", "property": "point defect", "of": {"defect": "Fe on Cu's site", "site": ["Cu", "2a", 0, 0, 0]}, "method": {"name": "HSE06 supercell at one k-point, with the atoms held where r²SCAN left them after a search in PBEsol, and corrected for its size", "program": "VASP 6.6.1, with our DFT code for the band gap and the permittivities, and pydefect 0.10.1 for the correction", "known_error": "Twelve levels of V to Ni in five semiconductors, none an oxide or halide, lay 0.2 eV too near the valence band on average and up to 0.75."}, "notes": ["Where Fe has a partly filled d or f shell, its levels are less sure, since its structures and spins are r²SCAN's, and a hybrid too can misplace such a shell.", "Only the nearest neighbours are listed, so longer bonds may be left out.", "The remaining notes are on the crystal's structure and ground state.", "r²SCAN puts Cu's and Ag's filled d levels too high, so such a compound's gap is typically 0.6 to 1.1 eV too narrow, and can close."], "values": {"host_band_gap_eV": 1.91, "stable_charges": [1, 0], "transition_levels": [{"charges": "+1/0", "above_valence_band_eV": 1.16, "below_conduction_band_eV": 0.75}]}, "structure": {"cell": {"a": 7.919, "b": 11.061, "c": 12.521, "beta": 108.43}, "sites": [["Cu", "2a", 0, 0, 0], ["Cu", "2b", 0, 0.2517, 0.5], ["Cu", "4c", 0.1665, 0.5008, 0.3336], ["Cu", "4c", 0.1666, 0.75, 0.8328], ["Ga", "4c", 0.1668, 0.2505, 0.8337], ["Al", "2a", 0, 0.5005, 0], ["Al", "2b", 0, 0.7507, 0.5], ["Al", "4c", 0.1669, 1.0006, 0.3334], ["Se", "4c", 0.0822, 0.6245, 0.1665], ["Se", "4c", 0.0814, 0.8758, 0.6656], ["Se", "4c", 0.0834, 0.3765, 0.6662], ["Se", "4c", 0.0845, 0.1244, 0.1669], ["Se", "4c", 0.25, 0.3762, 0.0013], ["Se", "4c", 0.2495, 0.626, 0.5011]], "relaxed_in": "r²SCAN", "starting_structure": "a guess, made by putting other elements into another crystal's structure, and relaxing or resizing it with learned potentials"}, "ground_state": {"method": "r²SCAN", "program": "our DFT code", "energy_above_hull_meV_per_atom": 1, "magnetic_order": "none"}, "notes_on_the_results": {"notes": ["Charges from +3 to −1 were calculated, in a supercell of 72 atoms whose images lie 11.1 Å apart. There, at one mean-value k-point, away from Γ, VASP relaxed 23 defect structures with PBEsol, and then, with r²SCAN, the best at each charge that the defect held. A relaxation stops, often at its first step in the second functional, once it is predicted to gain under 4 meV more in the first or 8 meV in the second, and that gain is counted. One that runs out of steps may have up to 50 meV left. The size correction (after Kumagai and Oba) uses a static permittivity of 9.6 to 10.1 by axis. Of three sites it is on the one that is lowest at a charge of +1, by 0.07 and 0.08 eV in PBEsol. Its other charges were started only there, and on another site its levels may differ. Of the four sites that Cu has, only three were calculated.", "VASP then ran HSE06 on two of the defect's structures and on the perfect cell, with the atoms held. Those are the states that were stable in r²SCAN or might become so, and the hybrid hasn't tested any other charge. The valence-band top is the perfect cell's highest level, moved by r²SCAN's step from its k-point to the true top, and the gap of 1.9 eV is HSE06's by our DFT code.", "As the Fermi level rises through the gap, the defect's charge goes from +1 to 0. (+1/0) lies 1.16 eV above the valence-band top and 0.75 eV below the conduction-band bottom. No negative state was found to be stable in the gap.", "Counting from the valence-band top, the study from r²SCAN's energies, in the same gap, has (+1/0) at 1.05 eV.", "At a charge of +1, with four unpaired electrons and 96% of the atoms' spin on one Fe, it has 4 Se at 2.46 Å, where Cu had 4 Se at 2.41 Å. At a charge of 0, with three unpaired electrons and 98% of the atoms' spin on one Fe, it has 4 Se at 2.43 Å, where Cu had 4 Se at 2.41 Å."]}, "run_times": {"this_property": ["Our DFT code, r²SCAN single point (24 atoms, 24 k-points): 23 s on 4 vCPUs (AMD EPYC).", "Our DFT code, HSE06 single point with band energies (24 atoms, 45 k-points, bands at 1 k-point): 8.0 min on 32 vCPUs (AMD EPYC).", "Our DFT code, r²SCAN single point with band energies (24 atoms, 45 k-points, bands at 4 k-points): 18 s on 16 vCPUs (AMD EPYC).", "Our DFT code, r²SCAN DFPT Γ-point phonons, permittivity and Born charges with their ground state (24 atoms, 45 k-points, 192-point k-mesh for the density and further k-points of its own for the field's response): 12 min on 16 vCPUs (AMD EPYC).", "pydefect, finite-size charge corrections, 24 runs: 2 to 5 s each on 4 vCPUs, summing to 71 s.", "Its runs, timed or not, include those on the perfect crystal, and the semilocal search for the defect's structures."]}}